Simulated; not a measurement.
{"formula": "Eu2O2(SO4)", "space_group": "C2/c", "property": "relaxed structure and ground state", "method": {"name": "BLYP", "program": "dft", "in_general": "The crystal is relaxed with density functional theory in a plane-wave PAW code, using BLYP, a GGA functional, with spin. DFT starts from a learned potential's guess (PET-MAD or PET-OMat) where that lies near the starting structure, and from the starting structure too where the guess goes far. A few collinear magnetic orders are tried wherever a moment survives, and the relaxation keeps the starting symmetry unless such an order lowers it. All this is at 0 K, for perfectly ordered crystals, without zero-point energy, spin–orbit coupling, a Hubbard U or long-range dispersion forces.", "caveats": ["The ground state's runs didn't search the filling of the open d or f shell, so a state of lower energy, perhaps with a gap, may have been missed."]}, "notes": ["Eu's 4f electrons are in the valence. Functionals often place such levels poorly, and we haven't tested BLYP on them."], "caution": "Some of these results are doubtful; see the notes after them.", "structure": {"cell": {"a": 14.032, "b": 4.294, "c": 8.36, "beta": 107.78}, "sites": [["Eu", "8f", 0.1694, 0.0082, 0.0838], ["S", "4e", 0, 0.442, 0.25], ["O", "8f", 0.0004, 0.2353, 0.3961], ["O", "8f", 0.0924, 0.3631, 0.7967], ["O", "8f", 0.2462, 0.4819, 0.6233]], "relaxed_in": "BLYP", "starting_structure": "a measured one from the Crystallography Open Database", "before_relaxation": {"space_group": "C2/c", "cell": {"a": 13.67, "b": 4.193, "c": 8.139, "beta": 107.46}, "sites": [["Eu", "8f", 0.1698, 0.0046, 0.0847], ["S", "4e", 0, 0.4598, 0.25], ["O", "8f", 0.0003, 0.2309, 0.3951], ["O", "8f", 0.0925, 0.3553, 0.7958], ["O", "8f", 0.2461, 0.4889, 0.6237]]}}, "values": {"volume_Å3_per_atom": 13.32, "density_g_per_cm3": 5.98, "formation_energy_eV_per_atom": -2.332, "band_gap_eV": 0.0, "magnetic_order": "ferromagnetic", "net_spin_moment_μB_per_formula_unit": 12.0, "largest_atomic_spin_moment_μB": 6.06}, "measured": ["Measured at an unlisted temperature: a = 13.670 Å, b = 4.193 Å, c = 8.139 Å and β = 107.46° (Zeitschrift für anorganische und allgemeine Chemie 628, 2171, 2002; COD 1531329). The relaxed volume is 7.8% larger. In the measured cell, the relaxed fractional coordinates put every atom within 0.08 Å of its measured place."], "notes_on_the_results": {"notes": ["Relaxed Eu₂O₂(SO₄): space group C2/c, 18 atoms in the primitive cell, 13.32 Å³ per atom, 5.98 g/cm³", "Neighbours: Eu has 8 O at 2.34 to 2.84 Å [1 more O at 3.23 Å]. S has 4 O (2 at 1.49 and 2 at 1.51 Å). O1 has 1 S at 1.51 Å and 2 Eu at 2.63 Å. O2 has 1 S at 1.49 Å and 2 Eu at 2.77 and 2.84 Å. O3 has 4 Eu at 2.34 to 2.42 Å. The shortest Eu–Eu distance is 3.65 Å.", "Formation energy: −2.332 eV per atom, from bcc Eu (space group Im-3m, antiferromagnetic in BLYP), orthorhombic S₈ (space group Fddd) and O₂ molecules.", "A moment of about 6 μB marks Eu as trivalent, or nearly so. The real trivalent ion has no moment in its ground state, since its orbital moment, which is left out here, cancels its spin. Functionals also tend to put its one empty majority-spin 4f level too low, which can make a gap far too narrow.", "Magnetism: undecided, since the lowest states are too close to rank with confidence. One has opposed spins and no net moment, and the results here are for another, which is ferromagnetic, with a net moment of 12.00 μB per formula unit (μ₀M = 1.166 T). The moments within atomic spheres, whose radii are about 0.4 of each atom's shortest bond and so grow with it, are Eu 6.06, O3 −0.25 μB.", "This is the lowest state found from 11 collinear starts. On the structure relaxed from parallel spins, rougher runs with fewer k-points give the states these energies in meV per Eu, by the share of Eu–Eu pairs that are opposed: parallel, 0; none at 3.65 Å, none at 3.69 Å and all at 4.53 Å, +0.9; half at 3.65 Å, half at 3.69 Å and half at 4.53 Å, +54; all at 3.65 Å, none at 3.69 Å and none at 4.53 Å, +67. With the full k-points, and relaxed only where that promised a gain, the best other state lies 1.0 meV per Eu higher. The list leaves out further states, from +67 up.", "Band gap (BLYP): none, so it is a metal. The density of states at the Fermi level, averaged over about 0.1 eV, is 1.01 per eV per atom. Its spin polarisation is 100%, in favour of the majority spin. It is a half-metal: the minority spin has a gap of 4.64 eV, with the Fermi level 0.93 eV above the gap's lower edge."], "on_the_method": {"caveats": ["A moment of about 6 μB marks Eu as trivalent, or nearly so. The real trivalent ion has no moment in its ground state, since its orbital moment, which is left out here, cancels its spin. Functionals also tend to put its one empty majority-spin 4f level too low, which can make a gap far too narrow."]}}, "run_times": {"this_calculation": ["BLYP single point, 4 runs (18 atoms, spin-polarised): from 11 s (48 k-points) to 18 s (80 k-points, light settings) on 4 vCPUs (AMD EPYC), summing to 58 s.", "BLYP single point, 10 runs (spin-polarised): from 8 s (18 atoms, 80 k-points, light settings) to 27 s (36 atoms, 216 k-points) on 16 vCPUs, summing to 2.8 min.", "BLYP relaxation (18 atoms, 200 k-points, spin-polarised, 7 steps): 52 s on 16 vCPUs (Intel Xeon).", "BLYP single point with band energies, 2 runs (18 atoms, 432 k-points, spin-polarised): 37 s (bands at 21 k-points) and 75 s (bands at 282 k-points) on 16 vCPUs (Intel Xeon).", "Together these used 93 vCPU-minutes."]}}